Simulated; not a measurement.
{"formula": "C10H8Cl2N2S2Sn", "space_group": "C2/c", "property": "relaxed structure and formation energy", "method": {"name": "r²SCAN+rVV10", "program": "dft", "known_error": "On molecular and organic crystals with hydrogen in our tests, none with a Hubbard U, it put 14 formation energies 0.1 eV per atom below their measured enthalpies, and made volumes 5% too small, on average. Its competing phases and elements may have used any of our builds. Put on one zero, their energies agreed within 0.13 meV per atom in nine of ten, but about one magnetic run in fifty ended in another state."}, "notes": ["The values with spin–orbit coupling rest on a further run, with no atom moved. All the others leave it out.", "The hull is built from a list of measured and predicted phases of these elements, in the same method. Most of those were relaxed by a learned potential and then loosely by DFT, which in a few left the potential's cell as it was.", "The formation energy leaves out zero-point energy, which matters with so much hydrogen.", "The cohesive energy is relative to free atoms, and not to free molecules.", "An organic compound can lie far above the hull and still keep, since its bonds change only over high barriers.", "The groups are judged by their atoms' distances, and leave out bonds to metals.", "A label such as H1 counts that element's sites, in the structure's order.", "Our list of phases has no other structure of this formula, so none was compared.", "In a crystal of molecules, the gap in r²SCAN+rVV10 was typically 35 to 45% narrower than by G₀W₀ in our tests."], "structure": {"cell": {"a": 6.236, "b": 12.81, "c": 16.393, "beta": 100.11}, "sites": [["N", "8f", 0.052, 0.0092, 0.1613], ["H", "8f", 0.0612, 0.1983, 0.5217], ["H", "8f", 0.1388, 0.429, 0.8092], ["H", "8f", 0.1505, 0.4226, 0.5052], ["H", "8f", 0.1972, 0.3025, 0.9264], ["Sn", "4e", 0, 0.8803, 0.25], ["C", "8f", 0.0286, 0.1452, 0.4694], ["C", "8f", 0.146, 0.0092, 0.3882], ["C", "8f", 0.1739, 0.1446, 0.0825], ["C", "8f", 0.191, 0.0776, 0.4552], ["C", "8f", 0.2083, 0.0753, 0.148], ["S", "8f", 0.1745, 0.4182, 0.1409], ["Cl", "8f", 0.1919, 0.2457, 0.6806]], "relaxed_in": "r²SCAN+rVV10", "before_relaxation": {"source": "a measured one from the Crystallography Open Database", "space_group": "C2/c", "cell": {"a": 6.324, "b": 12.939, "c": 16.424, "beta": 100.92}, "sites": [["N", "8f", 0.051, 0.0083, 0.1622], ["H", "8f", 0.0575, 0.1915, 0.5134], ["H", "8f", 0.1575, 0.4278, 0.8146], ["H", "8f", 0.172, 0.4214, 0.5105], ["H", "8f", 0.2164, 0.3116, 0.9251], ["Sn", "4e", 0, 0.8803, 0.25], ["C", "8f", 0.0301, 0.1444, 0.4682], ["C", "8f", 0.1437, 0.0095, 0.3875], ["C", "8f", 0.1725, 0.143, 0.084], ["C", "8f", 0.19, 0.078, 0.4544], ["C", "8f", 0.2064, 0.0737, 0.1491], ["S", "8f", 0.1798, 0.4189, 0.1419], ["Cl", "8f", 0.1856, 0.2428, 0.6809]]}}, "values": {"formation_energy_eV_per_atom": -0.148, "energy_above_hull_meV_per_atom": 253, "cohesive_energy_eV_per_atom": 4.85, "band_gap_eV": 2.75, "gap_is_direct": false, "least_direct_gap_eV": 2.78, "density_g_per_cm3": 2.11, "volume_Å3_per_atom": 12.89, "magnetic_order": "none", "formation_energy_with_spin_orbit_eV_per_atom": -0.147, "band_gap_with_spin_orbit_eV": 2.76, "least_direct_gap_with_spin_orbit_eV": 2.78, "covalent_groups_of_non_metals_per_formula_unit": {"C5H4NS": 2}, "dimensions_of_bonding": 0, "is_polar": false, "nearest_neighbours_Å": {"H–C": 1.08, "N–C": 1.34, "C–S": 1.74, "N–Sn": 2.26, "Sn–Cl": 2.41}, "neighbours": {"N": "2 C at 1.34 and 1.35 Å (121° apart) and 1 Sn at 2.26 Å", "H1, H2, H3 and H4": "1 C at 1.08 Å", "Sn": "2 N at 2.26 Å, 2 Cl at 2.41 Å and 2 S at 2.51 Å", "C1, C3 and C4": "1 H at 1.08 Å and 2 C at 1.38 to 1.39 Å (C–C–C 118 to 120°)", "C2": "1 N at 1.35 Å, 1 C at 1.39 Å (N–C–C 121°) and 1 S at 1.74 Å", "C5": "1 H at 1.08 Å, 1 N at 1.34 Å and 1 C at 1.38 Å (N–C–C 121°)", "S": "1 C at 1.74 Å and 1 Sn at 2.51 Å (C–S–Sn 81°)", "Cl": "1 Sn at 2.41 Å"}, "lowest_mixture_of_other_formulas": [{"formula": "NH4Cl", "space_group": "P-43m", "share_of_atoms": 0.48, "formation_energy_eV_per_atom": -0.706, "structure_is_from": "the Materials Project"}, {"formula": "C", "share_of_atoms": 0.4}, {"formula": "SnS2", "space_group": "P-3m1", "share_of_atoms": 0.12, "formation_energy_eV_per_atom": -0.521, "structure_is_from": "the Materials Project"}], "energy_above_that_mixture_meV_per_atom": 253}, "measured": ["Measured at 100 K: a = 6.324 Å, b = 12.939 Å, c = 16.424 Å and β = 100.92° (Ismaylova et al., Acta Crystallographica E, 2012; COD 2235592). The relaxed volume is 2.3% smaller. In the measured cell, the relaxed fractional coordinates put every atom but H within 0.06 Å of its measured place, and every H within 0.18 Å. A measured place of H is often rough, above all where it was found with X-rays, which hardly see H and put it too near the atom that it is bonded to."], "notes_on_the_results": {"notes": ["DFT reaches this structure both by itself and after a learned potential has taken the relaxation's first steps. No distortion of lower symmetry was looked for, except any that an order of spins or orbitals brings, so the crystal may be unstable against one.", "The strongest bonds, judged by their lengths, form separate SnC₁₀N₂H₈S₂Cl₂ groups, and the shortest contact between those is H–H at 2.36 Å. Between atoms other than H it is C–Cl at 3.35 Å.", "The formation energy is relative to N₂ molecules, H₂ molecules, grey Sn, graphite, orthorhombic S₈ and Cl₂ molecules.", "No moments survive from a start with parallel spins.", "The band gap is indirect, from Γ to a point near k = (0.29, 0.3, −0.59). The least direct gap lies at Γ. Here k is in the reciprocal axes of the conventional cell."]}, "run_times": {"relaxation_and_ground_state": ["The learned potential PET-MAD, first guess at the structure, which DFT may not use (50 atoms): 40 s on 4 vCPUs (AMD EPYC).", "r²SCAN+rVV10 single point, 3 runs (50 atoms): from 6 s (12 k-points) to 15 s (16 k-points, spin-polarised) on 16 vCPUs (AMD EPYC), summing to 33 s.", "r²SCAN+rVV10 relaxation, 5 runs (50 atoms): from 11 s (16 k-points, 2 steps) to 96 s (16 k-points, 13 steps) on 16 vCPUs, summing to 2.7 min.", "r²SCAN+rVV10 single point with band energies, 3 runs (50 atoms, 16 k-points): from 14 s (bands at 25 k-points) to 22 s (bands at 39 k-points) on 16 vCPUs, summing to 53 s.", "r²SCAN+rVV10+SOC single point with band energies (50 atoms, 12 k-points, bands at 11 k-points): 19 s on 16 vCPUs (AMD EPYC).", "Together these used 74 vCPU-minutes."]}}